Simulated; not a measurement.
{"formula": "Sc6CuAl5", "space_group": "Cmmm", "property": "relaxed structure and formation energy", "method": {"name": "r²SCAN", "program": "dft", "known_error": "On alloys and other crystals with few anions or none in our tests, it missed measured formation enthalpies by 0.05 eV per atom and volumes by 1.5% on average. Its competing phases and elements may have used any of our builds. Put on one zero, their energies agreed within 0.13 meV per atom in nine of ten, but about one magnetic run in fifty ended in another state."}, "notes": ["A learned potential took the relaxation's first steps, and DFT finished it. No distortion of lower symmetry was looked for, except any that an order of spins or orbitals brings, so the crystal may be unstable against one.", "The hull is built from a list of measured and predicted phases of these elements, in the same method. Most of those were relaxed by a learned potential and then loosely by DFT, which in a few left the potential's cell as it was.", "In our tests the cohesive energies of 22 transition metals missed by 0.4 eV per atom on average, and a compound carries its elements' errors in proportion.", "The states at the Fermi level are averaged over about 0.1 eV.", "A label such as Sc1 counts that element's sites, in the structure's order.", "The formation energy is relative to hcp Sc (ferromagnetic in r²SCAN, unlike the real metal; the moments lower that metal by about 40 meV per Sc atom), fcc Cu and fcc Al.", "Our list of phases has no other structure of this formula, so none was compared."], "structure": {"cell": {"a": 4.738, "b": 14.228, "c": 6.744}, "sites": [["Sc", "4k", 0, 0, 0.2424], ["Sc", "8n", 0, 0.3373, 0.2461], ["Cu", "2b", 0.5, 0, 0], ["Al", "2c", 0.5, 0, 0.5], ["Al", "4i", 0, 0.168, 0], ["Al", "4j", 0, 0.169, 0.5]], "relaxed_in": "r²SCAN", "before_relaxation": {"source": "a calculated one from the Alexandria database", "space_group": "Cmmm", "cell": {"a": 4.761, "b": 14.291, "c": 6.744}, "sites": [["Sc", "4k", 0, 0, 0.2434], ["Sc", "8n", 0, 0.337, 0.2465], ["Cu", "2b", 0.5, 0, 0], ["Al", "2c", 0.5, 0, 0.5], ["Al", "4i", 0, 0.1675, 0], ["Al", "4j", 0, 0.1687, 0.5]]}}, "values": {"formation_energy_eV_per_atom": -0.435, "energy_above_hull_meV_per_atom": 23, "cohesive_energy_eV_per_atom": 4.27, "band_gap_eV": 0.0, "states_at_fermi_level_per_eV_per_atom": 0.51, "unenhanced_sommerfeld_coefficient_mJ_per_K2_per_mol_of_atoms": 1.19, "density_g_per_cm3": 3.42, "volume_Å3_per_atom": 18.94, "magnetic_order": "none", "dimensions_of_bonding": 3, "is_polar": false, "nearest_neighbours_Å": {"Sc–Cu": 2.85, "Sc–Al": 2.88}, "neighbours": {"Sc1": "2 Cu at 2.88 Å, 6 Al (2 at 2.90, 2 at 2.94 and 2 at 2.97 Å) and 6 Sc (1 at 3.27, 4 at 3.31 and 1 at 3.47 Å)", "Sc2": "1 Cu at 2.85 Å, 7 Al at 2.88 to 2.94 Å and 6 Sc at 3.31 to 3.43 Å", "Cu": "8 Sc (4 at 2.85 and 4 at 2.88 Å) and 6 Al at 3.37 Å", "Al1": "8 Sc (4 at 2.88 and 4 at 2.94 Å), 2 Cu at 3.37 Å and 4 Al at 3.38 Å", "Al2": "8 Sc (4 at 2.89, 2 at 2.90 and 2 at 2.93 Å), 4 Al (2 at 3.33 and 2 at 3.37 Å) and 2 Cu at 3.37 Å", "Al3": "8 Sc (4 at 2.92, 2 at 2.94 and 2 at 2.97 Å) and 6 Al (2 at 3.30, 2 at 3.37 and 2 at 3.38 Å)"}, "lowest_mixture_of_other_formulas": [{"formula": "Sc5Cu2Al4", "space_group": "Pbam", "share_of_atoms": 0.458, "formation_energy_eV_per_atom": -0.461, "structure_is_by_analogy": true}, {"formula": "ScAl", "space_group": "Pbam", "share_of_atoms": 0.417, "formation_energy_eV_per_atom": -0.479, "structure_is_from": "OQMD"}, {"formula": "Sc2Al", "space_group": "P6_3/mmc", "share_of_atoms": 0.125, "formation_energy_eV_per_atom": -0.376, "structure_is_from": "the Materials Project"}], "energy_above_that_mixture_meV_per_atom": 23}, "notes_on_the_results": {"notes": ["The relaxed crystal is itself among the listed phases, one from Alexandria.", "No lower state came from starting with parallel or opposed spins."]}, "run_times": {"relaxation_and_ground_state": ["The learned potential PET-MAD, first guess at the structure, which DFT may not use (12 atoms): 12 s on 4 vCPUs (AMD EPYC).", "r²SCAN single point, 10 runs (12 atoms): from 7 s (144 k-points, light settings) to 28 s (144 k-points, spin-polarised, light settings) on 4 vCPUs (AMD EPYC), summing to 2.9 min.", "r²SCAN single point, 2 runs (24 atoms, 80 k-points, spin-polarised, light settings): 14 to 16 s each on 16 vCPUs (AMD EPYC).", "r²SCAN relaxation (12 atoms, 162 k-points, 5 steps): 10 s on 16 vCPUs (AMD EPYC).", "r²SCAN single point with band energies (12 atoms, 192 k-points, bands at 190 k-points): 7 s on 16 vCPUs (AMD EPYC).", "Together these used 25 vCPU-minutes."]}}